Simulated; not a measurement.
{"formula": "LaMnRuP2", "space_group": "I-4m2", "property": "relaxed structure and formation energy", "method": {"name": "r²SCAN", "program": "dft", "known_error": "On magnetic metals in our tests, it missed measured formation enthalpies by 0.08 eV per atom and volumes by 2% on average. Its competing phases and elements may have used any of our builds. Put on one zero, their energies agreed within 0.13 meV per atom in nine of ten, but about one magnetic run in fifty ended in another state."}, "notes": ["A learned potential took the relaxation's first steps, and DFT finished it. No distortion of lower symmetry was looked for, except any that an order of spins or orbitals brings, so the crystal may be unstable against one.", "The hull is built from a list of measured and predicted phases of these elements, in the same method. Most of those were relaxed by a learned potential and then loosely by DFT, which in a few left the potential's cell as it was.", "In our tests the cohesive energies of 22 transition metals missed by 0.4 eV per atom on average, and a compound carries its elements' errors in proportion.", "The states at the Fermi level are averaged over about 0.1 eV.", "Our list of phases has no other structure of this formula, so none was compared.", "r²SCAN can give a metal moments that are too large, or that the real one lacks, and can choose the wrong order."], "structure": {"cell": {"a": 3.877, "c": 11.778}, "sites": [["La", "2a", 0, 0, 0], ["Mn", "2c", 0, 0.5, 0.25], ["Ru", "2d", 0, 0.5, 0.75], ["P", "4e", 0, 0, 0.362]], "relaxed_in": "r²SCAN", "before_relaxation": {"source": "a calculated one from the Open Quantum Materials Database", "space_group": "I-4m2", "cell": {"a": 4.032, "c": 10.289}, "sites": [["La", "2a", 0, 0, 0], ["Mn", "2c", 0, 0.5, 0.25], ["Ru", "2d", 0, 0.5, 0.75], ["P", "4e", 0, 0, 0.3562]]}}, "values": {"formation_energy_eV_per_atom": -1.065, "energy_above_hull_meV_per_atom": 70, "cohesive_energy_eV_per_atom": 5.11, "band_gap_eV": 0.0, "states_at_fermi_level_per_eV_per_atom": 0.33, "unenhanced_sommerfeld_coefficient_mJ_per_K2_per_mol_of_atoms": 0.77, "density_g_per_cm3": 6.7, "volume_Å3_per_atom": 17.7, "magnetic_order": "antiferromagnetic", "kind_of_order_is_decided_in_this_method": true, "net_moment_μB_per_formula_unit": 0.0, "dimensions_of_bonding": 3, "is_polar": false, "nearest_neighbours_Å": {"Mn–P": 2.34, "Ru–P": 2.34, "La–P": 3.19}, "neighbours": {"La": "8 P at 3.19 Å, 4 Mn at 3.53 Å, 4 Ru at 3.53 Å and 4 La at 3.88 Å [LaP₈ cube]", "Mn": "4 P at 2.34 Å, 4 Ru at 2.74 Å and 4 La at 3.53 Å [MnP₄ tetrahedron]", "Ru": "4 P at 2.34 Å, 4 Mn at 2.74 Å and 4 La at 3.53 Å [RuP₄ tetrahedron]", "P": "2 Mn at 2.34 Å, 2 Ru at 2.34 Å and 4 La at 3.19 Å"}, "shortest_distances_of_other_pairs_Å": {"Mn–Mn": 3.88, "Ru–Ru": 3.88}, "lowest_mixture_of_other_formulas": [{"formula": "MnRuP", "space_group": "Pnma", "share_of_atoms": 0.6, "formation_energy_eV_per_atom": -0.676, "structure_is_by_analogy": true}, {"formula": "LaP", "space_group": "Fm-3m", "share_of_atoms": 0.4, "formation_energy_eV_per_atom": -1.823, "structure_is_from": "the Materials Project"}], "energy_above_that_mixture_meV_per_atom": 70}, "notes_on_the_results": {"notes": ["Through its 8 P, La shares faces with 4 La, edges with 4 La, 4 Mn and 4 Ru, and corners with 8 Mn and 8 Ru. Through its 4 P, Mn shares edges with 4 La and 4 Ru, and corners with 8 La and 4 Mn (Mn–P–Mn 112°). Through its 4 P, Ru shares edges with 4 La and 4 Mn, and corners with 8 La and 4 Ru (Ru–P–Ru 112°).", "The formation energy is relative to double hcp La, antiferromagnetic δ-Mn (lower in r²SCAN than its usual form), hcp Ru and black P (measured enthalpies usually start from red P or else from white P, which lies higher)."]}, "run_times": {"relaxation_and_ground_state": ["The learned potential PET-OMat, first guess at the structure, which DFT may not use (5 atoms): 8 s on 4 vCPUs (Intel Xeon).", "r²SCAN single point, 13 runs: from 9 s (5 atoms, 400 k-points, light settings) to 65 s (10 atoms, 200 k-points, spin-polarised, light settings) on 4 vCPUs (Intel Xeon), summing to 4.4 min.", "r²SCAN single point, 3 runs (10 atoms, spin-polarised): from 19 s (288 k-points, light settings) to 23 s (504 k-points) on 16 vCPUs (Intel Xeon), summing to 63 s.", "r²SCAN relaxation, 4 runs (5 atoms): from 10 s (512 k-points, 6 steps) to 89 s (512 k-points, spin-polarised, 7 steps) on 4 vCPUs (Intel Xeon), summing to 2.1 min.", "r²SCAN relaxation, 2 runs (10 atoms, spin-polarised): 15 s (200 k-points, 6 steps) and 30 s (225 k-points, 5 steps) on 16 vCPUs (Intel Xeon).", "r²SCAN single point with band energies (10 atoms, 504 k-points, bands at 211 k-points, spin-polarised): 48 s on 16 vCPUs (Intel Xeon).", "Together these used 68 vCPU-minutes."]}}